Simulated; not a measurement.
{"formula": "C11H12F3NO2", "space_group": "P2_1", "property": "spin–orbit splittings at the band edges", "method": {"name": "r²SCAN with spin–orbit coupling", "program": "dft", "known_error": "In our tests on 11 semiconductors with no atom heavier than tellurium, r²SCAN's split-off energies were typically 5% under the measured ones (in Carrier and Wei, arXiv:cond-mat/0403409), while its gaps are usually too narrow, and its spin splittings have had only one test against measurement (Sakano et al., arXiv:1205.3005)."}, "notes": ["The bands, and so the gap, were made self-consistent with spin–orbit coupling, with no atom moved.", "Coordinates of k are in the reciprocal axes of the conventional cell.", "The remaining notes are on the crystal's structure and ground state.", "In a crystal of molecules, the gap in r²SCAN+rVV10 was typically 35 to 45% narrower than by G₀W₀ in our tests."], "structure": {"cell": {"a": 7.817, "b": 5.023, "c": 13.684, "beta": 98.95}, "sites": [["C", "2a", 0.0184, 0, 0.3243], ["C", "2a", 0.0308, 0.7065, 0.6177], ["C", "2a", 0.0767, 0.4584, 0.7696], ["C", "2a", 0.178, 0.8394, 0.3587], ["C", "2a", 0.169, 0.8718, 0.6537], ["C", "2a", 0.2141, 0.6245, 0.8061], ["C", "2a", 0.265, 0.1354, 0.0493], ["C", "2a", 0.2594, 0.8336, 0.7486], ["C", "2a", 0.2948, 0.1803, 0.1621], ["C", "2a", 0.3378, 0.9639, 0.3238], ["C", "2a", 0.5044, 0.8174, 0.3652], ["H", "2a", 0.0426, 0.2418, 0.4554], ["H", "2a", 0.0425, 0.294, 0.8143], ["H", "2a", 0.1635, 0.6359, 0.3303], ["H", "2a", 0.2039, 0.8291, 0.4394], ["H", "2a", 0.2036, 1.0339, 0.6082], ["H", "2a", 0.2854, 0.5911, 0.8794], ["H", "2a", 0.3059, 0.7784, 0.1829], ["H", "2a", 0.3488, 0.1725, 0.3464], ["H", "2a", 0.365, 0.9652, 0.7778], ["H", "2a", 0.3871, 0.4043, 0.6656], ["H", "2a", 0.4922, 0.608, 0.3435], ["H", "2a", 0.4778, 0.5093, 0.5092], ["O", "2a", 0.2971, 0.4101, 0.1927], ["O", "2a", 0.5367, 0.8243, 0.4704], ["N", "2a", 0.3185, 0.9604, 0.2163], ["F", "2a", 0.1214, 0.2609, 0.0076], ["F", "2a", 0.2497, 0.8773, 0.0245], ["F", "2a", 0.3987, 0.2358, 0.0102]], "relaxed_in": "r²SCAN+rVV10", "starting_structure": "a measured one from the Crystallography Open Database"}, "values": {"r²SCAN_gap_without_the_coupling_eV": 4.33, "r²SCAN_gap_with_the_coupling_eV": 4.33, "valence_top_at": "near k = (0, 0.5, 0.46)", "conduction_bottom_at": "near k = (0.42, 0, −0.21)", "valence_spin_splitting_meV": 0, "conduction_spin_splitting_meV": 0}, "ground_state": {"method": "r²SCAN+rVV10", "program": "dft", "energy_above_hull_meV_per_atom": 241, "magnetic_order": "none"}, "notes_on_the_results": {"notes": ["Without the coupling, neither edge is a threefold level that lies clear of the other bands, so no split-off energy is given.", "Spins at the valence edge: the band's two branches lie within 1 meV of each other. At the zone-boundary point k = (0, 0.5, 0.5) the level is fourfold, or nearly, so no one linear coefficient describes it.", "Spins at the conduction edge: the band's two branches lie within 1 meV of each other. The edge lies 0.127 Å⁻¹ from the zone-boundary point k = (0.5, 0, 0), where time reversal makes them meet, and 4.4 meV lower than the band there. That is more than the splitting, so the edge has been moved by something else, and no linear coefficient describes it.", "The remaining notes are on the crystal's structure and ground state.", "Its volume ends 10% smaller than in the measured structure from which it began. The calculation leaves out thermal and zero-point expansion."]}, "run_times": {"this_property": ["r²SCAN single point, 2 runs (58 atoms): 12 s (80 k-points) and 14 s (18 k-points) on 16 vCPUs.", "r²SCAN single point with band energies, 3 runs (58 atoms, 18 k-points): from 13 s (bands at 33 k-points) to 78 s (bands at 73 k-points) on 16 vCPUs, summing to 1.9 min.", "r²SCAN+SOC single point with band energies (58 atoms, 18 k-points, with a search for the band edges over many further k-points): 4.9 min on 16 vCPUs (Intel Xeon).", "Together these used 1.9 vCPU-hours."]}}